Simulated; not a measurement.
{"formula": "Li2PaPuO6", "space_group": "R-3", "property": "refractive index and optical absorption", "method": {"name": "r²SCAN by independent particles, moved to HSE06's gap, without excitons, local fields, phonons or spin–orbit coupling", "program": "dft", "known_error": "We have no test on magnets, and in our tests on 54 other crystals with direct gaps over 1.2 eV, it missed the refractive index measured below the gap by 3% on average."}, "notes": ["Spin–orbit coupling, which is left out, splits a partly filled f shell, and may change the gap and this spectrum markedly.", "The onsets share the error of HSE06's gap. We have no test on such magnets, and in our tests on four magnetic dioxides of actinides HSE06 missed the measured gap by 0.3 eV on average.", "The remaining notes are on the crystal's structure and ground state.", "Few compounds of Pa have been made, so a missing competing phase is likelier than usual.", "A partly filled 5f shell has several states in r²SCAN, and a calculation can end in one that is up to 0.1 eV per atom above the lowest, with another gap and another ranking of the magnetic orders.", "r²SCAN puts the filled 5f levels of plutonium too high and the empty ones too low, so the real gap may be much wider than r²SCAN's, as it was by 1.5 to 2 eV in our tests of three dioxides.", "r²SCAN can choose the wrong magnetic order, or give one to a crystal that really has none."], "caution": "Some of these results are doubtful; see the notes after them.", "values": {"refractive_index_at_long_wavelengths": 2.1, "electronic_permittivity": 4.4, "refractive_index_at_589_nm": 2.16, "refractive_index_at_589_nm_by_polarisation": {"across c": 2.15, "along c": 2.19}, "birefringence_at_long_wavelengths": 0.037, "birefringence_at_589_nm": 0.037, "abbe_number": 21, "onset_of_direct_absorption_at_1_per_μm_eV": 2.99, "onset_above_band_gap_eV": 0.1, "onset_of_direct_absorption_at_10_per_μm_eV": 4.49, "direct_absorption_at_589_nm_per_μm": 0, "efficiency_of_an_ideal_solar_cell_0.5_μm_thick_by_direct_absorption_percent": 3.1}, "structure": {"cell": {"a": 5.393, "c": 15.272}, "sites": [["Li", "6c", 0, 0, 0.2191], ["Pa", "3a", 0, 0, 0], ["Pu", "3b", 0, 0, 0.5], ["O", "18f", 0.0055, 0.3566, 0.7545]], "relaxed_in": "r²SCAN", "starting_structure": "a calculated one from the Alexandria database"}, "ground_state": {"method": "r²SCAN", "program": "dft", "energy_above_hull_meV_per_atom": 63, "magnetic_order": "ferromagnetic"}, "notes_on_the_results": {"notes": ["Every transition is moved up by 1.62 eV, which makes the least direct gap 2.93 eV, as in HSE06. The band gap in HSE06 is 2.89 eV, and without phonons nothing is absorbed between the two.", "The transition across r²SCAN's least direct gap, at Γ, is forbidden or nearly so: its Kane energy 2|p|²/m is under 0.01 eV. The first transition at that point whose mean Kane energy is 1 eV or more lies 1.87 eV higher.", "Some polarisation reaches 1 per μm at 2.98 eV, but from 3.11 to 3.45 eV none does, and only at 3.46 eV do they all. By axis, it is first reached at 2.98 eV across c and 3.45 eV along c. In between, the strongest absorption falls back to 0.10 per μm, at 3.40 eV.", "Up to 10 eV, the mean ε₂, smoothed by 0.1 eV, has peaks of 0.88 at 3.8 eV, 5.2 at 6.3 eV, 4.8 at 7.5 eV and 4.7 at 8.5 eV.", "Sunlight (AM1.5G) offers 2.5 mA/cm² above the band gap of 2.89 eV, of which a film 500 nm thick on a mirror, with no reflection at its front, absorbs 1.3. With only the radiative loss of a perfect absorber with that gap, a film's efficiency would be 3.1%. That is as uncertain as the absorption near the edge.", "The shift exceeds the gap that it corrects, so the strength of the absorption near the edge is uncertain. Where that absorption is strong, the index is uncertain too, even at long wavelengths. In a magnet one shift for all transitions is crude, and those within an ion's own shell, which colour many such crystals, are missing. With Pa and Pu, spin–orbit coupling could lower the edge by anything from almost nothing to about 1.2 eV, and no value from this spectrum is corrected for that. If p, d or f levels of Pa and Pu form a band edge, spin–orbit coupling mixes them, which can brighten a weak or forbidden transition, though not one that parity forbids, and can shrink the spread between polarisations. r²SCAN misplaces the f levels of Pa and Pu, so the transitions from or to them are unreliable.", "A weaker band lies below the main absorption, and the onset at 1 per μm may be either's.", "The remaining notes are on the crystal's structure and ground state.", "The ground state's moments on plutonium are the spins alone, without the orbital moments that spin–orbit coupling brings. The real moments on plutonium, and their order, may be quite different, or they may vanish."]}, "run_times": {"this_property": ["HSE06 single point with band energies (10 atoms, 60 k-points, bands at 7 k-points, spin-polarised): 21 min on 16 vCPUs (Intel Xeon).", "PBEsol+U single point, 3 runs (10 atoms, 3×3×3 k-mesh, spin-polarised): 14 to 98 s each on 4 vCPUs (Intel Xeon), summing to 2.5 min.", "PBEsol+U search for the lowest filling of the orbitals (10 atoms, 3×3×3 k-mesh, spin-polarised, light settings): 3.0 min on 4 vCPUs (Intel Xeon).", "HSE06 single point with band energies, with its SCF unconverged, 2 runs (10 atoms, 60 k-points, bands at 7 k-points, spin-polarised): 38 s to 2.6 min each on 16 vCPUs.", "r²SCAN single point with independent-particle optics, 2 runs (10 atoms, 7×7×7 k-mesh, spin-polarised): 3.0 min (1 k-point for the optics, 38 empty bands) and 12 min (53 empty bands, k·p interpolation between the k-points) on 16 vCPUs.", "Together these used 11 vCPU-hours."]}}